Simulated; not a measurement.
{"formula": "C6H8CdN10O2", "space_group": "Fdd2", "property": "lattice thermal conductivity", "of": {"temperature_K": 600}, "method": {"name": "the phonons' Boltzmann equation with three-phonon, four-phonon and isotope scattering, and wave-like tunnelling between branches, on forces from r²SCAN+rVV10", "program": "The DFT code, phono3py 4.13 and FourPhonon 1.3, with our own scripts for the force constants", "known_error": "In our tests near 300 K, some in PBEsol, crystals that were too anharmonic for this method or had imaginary modes came out at 0.3 to 4 times the measured value."}, "notes": ["Wavevectors q are in the reciprocal axes of the conventional cell.", "The remaining notes are on the crystal's structure and ground state.", "The gap in r²SCAN+rVV10 is typically 20 to 30% too narrow, by our tests."], "caution": "Some of these results are doubtful; see the notes after them.", "structure": {"cell": {"a": 16.035, "b": 19.308, "c": 7.395}, "sites": [["Cd", "8a", 0, 0, 0.0002], ["C", "16b", 0.0366, 0.1427, 0.7757], ["C", "16b", 0.1039, 0.3611, 0.4036], ["C", "16b", 0.1019, 0.1931, 0.7161], ["O", "16b", 0.0487, 0.0796, 0.7772], ["N", "16b", 0.0226, 0.1285, 0.2523], ["N", "16b", 0.0359, 0.3275, 0.3334], ["N", "16b", 0.0642, 0.1854, 0.2701], ["N", "16b", 0.0724, 0.0799, 0.1791], ["N", "16b", 0.1074, 0.4267, 0.4586], ["H", "16b", 0.0418, 0.2743, 0.318], ["H", "16b", 0.0749, 0.2402, 0.6603], ["H", "16b", 0.1111, 0.4583, 0.0842], ["H", "16b", 0.1435, 0.1682, 0.62]], "relaxed_in": "r²SCAN+rVV10", "starting_structure": "a measured one from the Crystallography Open Database"}, "values": {"conductivity_W_per_m_K": null}, "ground_state": {"method": "r²SCAN+rVV10", "program": "dft", "energy_above_hull_meV_per_atom": 204, "magnetic_order": "none"}, "notes_on_the_results": {"notes": ["The conductivity isn't settled, since the calculation gives its phonons a mean width of 65.1% of their frequencies, counting none as over 100%, which is too wide for the method, whose limit is 8%. That width may be the method's error, since the crystal has stiff bonds, with phonons up to 3155 cm⁻¹, and where such bonds swing, as in a molecular ion, this method can overstate four-phonon scattering. Without four-phonon scattering, whose calculated rates are unsure once they are so high, the mean width would be 5.8%. The fitted force constants give no imaginary phonon.", "The solution itself came to 2.59 W/(m K), as a mean over directions. That and the figures below may be far off, and count as no values. In our tests, crystals that were too anharmonic mostly came out at 0.4 to 0.9 times their measured conductivities, but CuI at 4 times. The force constants were fitted to the forces in 70 randomly displaced supercells, with Born charges found by perturbation theory with r²SCAN.", "By direction, the solution came to 2.69 W/(m K) along a, 3.27 along b and 1.80 along c.", "The heat capacity is 2.57 MJ/(m³ K). In displacements as large as classical thermal motion's, the cubic forces are 16% of the harmonic ones. The strongest bonds set that figure, which says little of a loosely held atom. Over all the modes, most of which carry little heat, the phonons' widths are on average 65.1% of their frequencies, and would be 5.8% without four-phonon scattering. Four-phonon collisions make 82% of the scattering of those that carry the heat.", "Half of the heat is carried by phonons below 31 cm⁻¹, and nine tenths below 834, in a spectrum that reaches 3155 and whose widest gap runs from 1704 to 3023. Half is carried by free paths of over 0.11 nm, in modes that hold 0.86% of the heat capacity. Half is carried by phonons that are faster than 1.3 km/s, and half by those that live longer than 0.18 ps. These medians follow whichever modes still carry the heat, so more scattering can raise them.", "By frequency, in steps of 200 cm⁻¹ from zero, the shares of the heat are 73, 5, 6, 3, 6, 1, 1 and 1%, with 5% above 1600. By branch, counted from the lowest at each wavevector, the first 6 carry 35, 18, 9, 1, 1 and 1%, and the other 156 together 34%.", "These are the 8 modes with the largest shares of the heat on this mesh of 180 wavevectors, each with its number of equivalent wavevectors, its frequency, speed and lifetime, and their joint share: branch 1 at q = (1/3, 0, 0), ×2, 9 cm⁻¹, 1.3 km/s, 1.9 ps, 9.5%; branch 1 at q = (1/3, 1/3, 0), ×4, 14 cm⁻¹, 1.5 km/s, 0.84 ps, 8.8%; branch 1 at q = (0, 1/3, 0), ×2, 10 cm⁻¹, 1.6 km/s, 1.6 ps, 8.6%; branch 2 at q = (0, 1/3, 0), ×2, 13 cm⁻¹, 2.2 km/s, 0.42 ps, 4.3%; branch 3 at q = (0, 1/3, 1/5), ×4, 38 cm⁻¹, 3.6 km/s, 0.03 ps, 2.5%; branch 2 at q = (0, 1/3, 3/5), ×4, 33 cm⁻¹, 1.1 km/s, 0.49 ps, 2.1%; branch 3 at q = (1/3, 0, 1/5), ×4, 31 cm⁻¹, 2.8 km/s, 0.04 ps, 2.0%; branch 2 at q = (1/3, 0, 0), ×2, 17 cm⁻¹, 2.0 km/s, 0.16 ps, 1.9%. The modes nearest Γ also stand for the longer waves that the mesh misses, so their shares, and those of the lowest frequencies, depend on the mesh. The four-phonon rates are sampled at random, so the lifetime and share of a mode that is scattered mostly that way can be far off.", "It would be 6% higher without four-phonon scattering, the same with one isotope of each element, and the same by relaxation times. Tunnelling between modes gives 100% of it, or 2.6 W/(m K), which is left out of the shares of the heat above. In grains of 100 nm, whose walls scatter every phonon, it is 2.59 W/(m K), or 100% as much. That includes 2.6 W/(m K) of tunnelling, which was calculated again with the walls' scattering added to the modes' widths. Of the heat in those grains, tunnelling aside, half is carried below 32 cm⁻¹ and nine tenths below 834, and the lowest three branches carry 63%. With tunnelling, the conductivity within such a grain is 2.69 W/(m K) along a, 3.27 along b and 1.80 along c. Tunnelling isn't calculated again for the mean values without four-phonon scattering and with one isotope of each element, but is held at 2.6 W/(m K).", "By the fitted force constants, the lowest optical mode at Γ is 43 cm⁻¹, moving the atoms mostly along c, with 61% of its kinetic energy on Cd, 20% on N and 11% on O; and the lowest mode of the waves that double the cell, at the zone-boundary point q = (0, 1, 0), is 22 cm⁻¹, moving the atoms mostly along c, with 37% of its kinetic energy on N, 28% on Cd, 20% on C and 12% on O. Under 40 cm⁻¹ the fit can be off by tens of cm⁻¹, and can hide a weak instability. A mode can be low because its atoms are heavy, so these shares needn't show which atom is held most loosely.", "At 600 K its phonons are strongly damped. Heat then also shifts their frequencies, which is left out, and can change the value by a third or more. The widths and the four-phonon share may be too high, and the conductivity too low, since the crystal has stiff bonds, with phonons up to 3155 cm⁻¹, and where such bonds swing, as in a molecular ion, this method can overstate four-phonon scattering. Hydrogen's zero-point motion is large, and its effect on the force constants is left out. In our test, r²SCAN gave LiH 1.5 times its measured conductivity, and NaH 3 times a pressed pellet's.", "In its harmonic spectrum, by frozen waves, a mode at Γ or on the zone's boundary is too soft, beside the calculation's noise, to be sure of its frequency or that it's real.", "The remaining notes are on the crystal's structure and ground state.", "Its volume ends 8% smaller and its cell's c ends 10% shorter than in the measured structure from which it began."]}, "run_times": {"this_property": ["Drawing of randomly displaced supercells: 10 s on 4 vCPUs (AMD EPYC).", "r²SCAN+rVV10 single point, 74 runs: from 8 s (162 atoms, 1 k-point) to 86 s (270 atoms, 4 k-points) on 16 vCPUs, summing to 36 min.", "r²SCAN DFPT permittivity and Born charges with their ground state (54 atoms, 3×3×3 k-mesh, further k-points of its own for the field's response): 35 s on 16 vCPUs (Intel Xeon).", "phono3py and FourPhonon, phonon Boltzmann transport with three-phonon scattering and randomly sampled four-phonon processes, after a fit of force constants to given forces (54 atoms, 180 three-phonon q-points): 51 min on 16 vCPUs (Intel Xeon).", "Together these used 23 vCPU-hours."]}}